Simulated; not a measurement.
{"formula": "Hf5Ti5Sn6", "space_group": "Amm2", "property": "Bader charges", "method": {"name": "r²SCAN, with Bader's analysis of the density", "program": "our DFT code", "known_error": "In our tests on over 100 crystals, our DFT code's and VASP's mean charges of an element differed by 0.01 e in the median, and by about 0.3 e at most, in perchlorates, where our DFT code's match a calculation with all the electrons."}, "notes": ["Sites are numbered by element in the order of the structure's list, and are given only where an element's atoms differ by 0.05 e or more.", "A Bader charge is not an oxidation state: in a salt it's usually smaller, and in an alloy it also counts how the atoms share the space.", "Our own script averages the atoms' charges, and gives any maximum of the density on a bond between two like atoms of a non-metal or metalloid to those atoms.", "Electrons between the atoms, as in an electride, count as an atom's unless the density has a maximum there.", "The values leave out spin–orbit coupling."], "structure": {"cell": {"a": 5.516, "b": 14.084, "c": 8.305}, "sites": [["Hf", "2a", 0, 0, 0], ["Hf", "4d", 0, 0.1172, 0.3598], ["Hf", "4e", 0.5, 0.1189, 0.1264], ["Ti", "2b", 0.5, 0, 0.4992], ["Ti", "8f", 0.2503, 0.1681, 0.747], ["Sn", "2a", 0, 0, 0.6426], ["Sn", "2b", 0.5, 0, 0.8438], ["Sn", "4d", 0, 0.2015, 0.044], ["Sn", "4e", 0.5, 0.1959, 0.4472]], "relaxed_in": "r²SCAN", "starting_structure": "a calculated one from the Alexandria database"}, "values": {"mean_charges_e": {"Hf": 1.0, "Ti": 1.01, "Sn": -1.68}, "charges_of_unlike_sites_e": {"Ti1": 1.08, "Ti2": 0.99}, "mean_basin_volumes_Å3": {"Hf": 18.8, "Ti": 12.6, "Sn": 27.7}}, "ground_state": {"method": "r²SCAN", "program": "our DFT code", "energy_above_hull_meV_per_atom": 0, "magnetic_order": "none"}, "run_times": {"this_property": ["Our DFT code, r²SCAN single point with Bader charges (16 atoms, 288 k-points): 90 s on 16 vCPUs (Intel Xeon)."]}}